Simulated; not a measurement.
{"title": "an adsorbed RhF₃ taking F from the terrace, and leaving as RhF₄, on Rh(111) with 4 F on the cell's terrace", "sort": "a metal adatom's uptake of a ligand, and its desorption", "process": "chemical etching, by neutral molecules or atoms in a vacuum, with no ions, light or solvent", "equation": "*RhF₃ + *F → RhF₄(g)", "notation": "A star marks an atom or group that is bound to the metal, and (g) one molecule in the gas. The adatom is written with every ligand that touches it, whether or not that also touches the terrace.", "surface": "Rh(111), with one Rh adatom as *RhF₃, and 4 further F on the terrace in each cell (4.0 per nm²). A learned potential relaxed 240 arrangements, and DFT 3 of the lowest that have just those ligands on the adatom, a further F near it and a whole terrace. The lowest that kept those ligands and the terrace in DFT is used, and another form may be lower.", "series": [{"series": "A metal's adatom takes a ligand from the terrace and desorbs (the element that it takes: F; the atoms of that element that it already has: 3; its other ligands, which are O atoms: 0; the atoms of that element on the cell's terrace: 4)", "what_changes": "the metal and its face", "here": "Rh on Rh(111)"}, {"series": "A metal's adatom takes a ligand from the terrace and desorbs (the metal and its face: Rh on Rh(111); the element that it takes: F; its other ligands, which are O atoms: 0; the atoms of that element on the cell's terrace: 4)", "what_changes": "the atoms of that element that it already has", "here": 3}, {"series": "A metal's adatom takes a ligand from the terrace and desorbs (the metal and its face: Rh on Rh(111); the element that it takes: F; the atoms of that element that it already has: 3; its other ligands, which are O atoms: 0)", "what_changes": "the atoms of that element on the cell's terrace", "here": 4}], "method": {"slab": "The slab was cut from the bulk crystal, with 4 atomic layers. The lowest 2 are held at the bulk's places. For this record DFT relaxed all but the 32 held atoms of the slab's 72 (Rh₆₅F₇), in a periodic cell of 10.71 by 10.71 Å at 120° (0.99 nm²) that is 22.5 Å high.", "dft": "Plane-wave PAW DFT, with a cutoff of 570 eV (around which the plane waves fade out), a 3×3 mesh of k-points centred on Γ, Gaussian smearing of 0.2 eV and a dipole correction. Each gas is one molecule in a box, at the same cutoff. Structures were converged on r²SCAN+rVV10's own forces, to 0.03 eV/Å unless a doubt says otherwise, by our optimiser, in which a learned potential only chooses the next point. Each energy is then a single point with a search for lower electronic states, magnetic ones included. That search keeps the metal's magnetic order.", "search": "Paths were searched with the potential PET-MAD (PET-MAD-S 1.6, learned from r²SCAN without spin), with D3(BJ) added. From 2 choices of reacting atoms it relaxed 381 poses with the bonds half made, tried to climb from 15 of them to saddles, and drove the bonds from 40 other starts, and found 49 paths, repeats included. The choices were of these sorts: with F pulled along the terrace; with F pulled off the terrace. 5 of the lowest paths were then tried in DFT. The record gives the lowest, preferring those without side reactions. Each saddle has a negative curvature in DFT, and was followed down on both sides. A lower path, or another reaction altogether, may exist. Beside those counts, a second search from 46 new starts, with another learned potential, offered DFT one further path. The path leaves out a move of over 1 Å on the terrace. So a learned potential tried 265 hops, turns and uptakes, in search of a whole route, with any minima that the terrace's symmetry or an exchange of like atoms relates taken as one. DFT sized 1 route, by a few steps of relaxation at new minima, and across the proposed modes of new saddles.", "zero_point_terms": "They are harmonic, from the vibrations of 10 atoms at and around the reacting bonds, with all the others held."}, "known_errors": ["This sort of step hasn't been checked against measurements. In a related check of 14 measured bonds of H, O, Cl and I atoms to metals, r²SCAN+rVV10 overbound by a mean 12% (28% in the four with a halogen), where RPBE erred by 5%.", "In 25 such steps whose site and path were searched again, from other seeds and harder, the barrier moved by a mean 0.09 eV (16%). It fell by 0.1 to 0.2 eV in four, and rose by 0.1 to 0.5 eV in six. ", "Energies are electronic ones, extrapolated to no smearing, with no zero-point, thermal or entropy terms and no spin–orbit coupling. They hold for this slab and coverage, and the slab's size wasn't varied for this case.", "The adatom stands for one that a step edge, an ion or earlier etching has supplied, and the cost of making it isn't included. Real metals often etch through a thicker reacted layer, or as dimers and trimers, which weren't calculated."], "doubts": ["The leaving molecule has an open shell, for which semilocal DFT without spin–orbit coupling is less sure. That bears only on the energies to the gas.", "Some of these results are doubtful; see the notes after them."], "reacting_bonds": {"mechanism_searched": "The adatom binds one more F, which may also stay bound to the terrace. The path ends at the adsorbed RhF₄, if that has a minimum, and the desorption is then given only as an energy.", "bonds_to_form": ["Rh65–F69"], "bonds_free_to_break_or_stay": ["Rh57–F69", "Rh58–F69", "Rh62–F69"]}, "outcome": "One saddle was found on the path. The step's largest rise is from the path's end to the products apart. The barrier counts from before a move of 2.8 Å to the path's start, whose own saddle wasn't located. At the path's end the new ligand is on 1 terrace atom.", "values": [{"quantity": "barrier", "definition": "The energy of the saddle less that of the surface before the step. The path itself starts 0.11 eV above the latter, and no saddle between those two was converged.", "eV": {"r²SCAN+rVV10": 0.3, "rev-vdW-DF2": 0.39, "RPBE": 0.42}, "agreement": "The slab's 2 methods with dispersion span 0.09 eV, or 30% of r²SCAN+rVV10's value.", "zero_point_term_to_add_eV": {"r²SCAN+rVV10": -0.01}}, {"quantity": "reverse barrier", "definition": "The energy of the saddle less that of the path's end.", "eV": {"r²SCAN+rVV10": 0.67, "rev-vdW-DF2": 0.54, "RPBE": 0.41}, "agreement": "The slab's 2 methods with dispersion span 0.13 eV, or 19% of r²SCAN+rVV10's value.", "zero_point_term_to_add_eV": {"r²SCAN+rVV10": -0.03}}, {"quantity": "largest rise", "definition": "Each method's own largest rise from one state to a later one, between the reactants and the products, among the states that it calculated. In r²SCAN+rVV10 it's from the path's end to the products apart.", "eV": {"r²SCAN+rVV10": 4.2, "rev-vdW-DF2": 3.66, "RPBE": 2.11}, "agreement": "The slab's 2 methods with dispersion span 0.54 eV, or 13% of r²SCAN+rVV10's value.", "zero_point_term_to_add_eV": {"r²SCAN+rVV10": -0.01}}, {"quantity": "reaction energy", "definition": "The energy of the products apart less that of the surface before the step. It's negative where the step releases energy. The surface after is the lowest of 3 relaxed forms.", "eV": {"r²SCAN+rVV10": 3.83, "rev-vdW-DF2": 3.51, "RPBE": 2.11}, "agreement": "The slab's 2 methods with dispersion agree on the sign, and span 0.32 eV, or 8% of r²SCAN+rVV10's value. RPBE, without dispersion, has the same sign as r²SCAN+rVV10.", "zero_point_term_to_add_eV": {"r²SCAN+rVV10": 0.0}}, {"quantity": "reaction energy before anything leaves", "definition": "The energy of the path's end less that of the surface before the step. The path's end may not be the adsorbed product's lowest form.", "eV": {"r²SCAN+rVV10": -0.37, "rev-vdW-DF2": -0.15, "RPBE": 0.0}, "zero_point_term_to_add_eV": {"r²SCAN+rVV10": 0.02}}, {"quantity": "desorption energy of what leaves", "definition": "The energy of the products apart less that of the path's end. It includes the surface's relaxation afterwards, and no barrier to it was searched for. The path's end may not be the adsorbed product's lowest form.", "eV": {"r²SCAN+rVV10": 4.2, "rev-vdW-DF2": 3.66, "RPBE": 2.11}, "agreement": "The slab's 2 methods with dispersion agree on the sign, and span 0.54 eV, or 13% of r²SCAN+rVV10's value. RPBE, without dispersion, has the same sign as r²SCAN+rVV10.", "zero_point_term_to_add_eV": {"r²SCAN+rVV10": -0.01}}, {"quantity": "reaction energy to the lowest adsorbed product found", "definition": "The energy of the lowest adsorbed product of a separate search, to which no path was calculated, less that of the surface before the step. In it the adatom is on 1 terrace atom, and has F at 2.01 Å (on 1 terrace atom), F at 2.01 Å (on 1 terrace atom), F at 2.01 Å (on 1 terrace atom) and F at 2.01 Å (on 1 terrace atom).", "eV": {"r²SCAN+rVV10": -0.52, "rev-vdW-DF2": -0.28, "RPBE": -0.11}, "agreement": "The slab's 2 methods with dispersion agree on the sign, and span 0.24 eV, or 46% of r²SCAN+rVV10's value. RPBE, without dispersion, has the same sign as r²SCAN+rVV10."}, {"quantity": "desorption energy from the lowest adsorbed product found", "definition": "The energy of the products apart less that of this adsorbed product. No barrier to it was searched for.", "eV": {"r²SCAN+rVV10": 4.35, "rev-vdW-DF2": 3.8, "RPBE": 2.22}, "agreement": "The slab's 2 methods with dispersion agree on the sign, and span 0.55 eV, or 13% of r²SCAN+rVV10's value. RPBE, without dispersion, has the same sign as r²SCAN+rVV10."}], "rate_constants": {"about": "log₁₀ of rates in s⁻¹ over one saddle at one site, by harmonic transition-state theory. Each takes its method's energies, and r²SCAN+rVV10's quantum vibrations of the atoms that the zero-point terms cover, with those under 50 cm⁻¹ raised to that. The spread is that of the methods with dispersion. It isn't the whole error, since tunnelling, other paths, anharmonic motion and the other atoms' entropy are left out. None is given where a barrier is too low for the theory, or from a molecule that the method binds by under 3kT. They haven't been checked against measurements, and aren't rates of growth or etching.", "tables": [{"of": "From the surface before the step over the saddle. The products lie above this saddle, so the whole step can be far slower.", "rates": [{"celsius": 25, "log10_per_second": {"r²SCAN+rVV10": 7.6, "rev-vdW-DF2": 6.1, "RPBE": 5.6}, "spread_in_decades": 1.5}, {"celsius": 250, "log10_per_second": {"r²SCAN+rVV10": 9.8, "rev-vdW-DF2": 8.9, "RPBE": 8.7}, "spread_in_decades": 0.9}, {"celsius": 600, "log10_per_second": {"r²SCAN+rVV10": 10.9, "rev-vdW-DF2": 10.4, "RPBE": 10.3}, "spread_in_decades": 0.5}]}, {"of": "Backwards from the path's end over the saddle.", "rates": [{"celsius": 25, "log10_per_second": {"r²SCAN+rVV10": 2.3, "rev-vdW-DF2": 4.4, "RPBE": 6.6}, "spread_in_decades": 2.1}, {"celsius": 250, "log10_per_second": {"r²SCAN+rVV10": 7.1, "rev-vdW-DF2": 8.3, "RPBE": 9.6}, "spread_in_decades": 1.2}, {"celsius": 600, "log10_per_second": {"r²SCAN+rVV10": 9.7, "rev-vdW-DF2": 10.4, "RPBE": 11.1}, "spread_in_decades": 0.7}]}]}, "notes": ["In the surface after the step the other adsorbed F atoms are in the lowest arrangement that was relaxed for this record, so the energies to the gas include their rearranging.", "In rev-vdW-DF2 the atoms' moments differ much from r²SCAN+rVV10's in the surface before the step, the saddle, the path's end and the surface after the step.", "In RPBE the atoms' moments differ much from r²SCAN+rVV10's in the surface before the step, the saddle, the path's end and the surface after the step."], "states": {"about": "All of these are r²SCAN+rVV10's, unless a key names another method. An atom's number is its place in the cell, and a bonded neighbour is any atom within about 1.3 times the sum of the covalent radii, which at a saddle can be a mere contact. Energies count from the surface before the step, with any arriving gas far away. An imaginary wavenumber is from DFT's curvature along a direction that the optimiser's model gave, so its size is a lower limit. Atoms' moments are Hirshfeld's. Where a molecule has no bound empty level, its LUMO is a state of its box. A d band's centre is taken from 10 eV below the Fermi level to 5 eV above. The dipole is the whole cell's, and is positive where its positive end is on top.", "in_order": [{"state": "the surface before the step", "is": "a minimum", "energy_eV": 0.0, "lengths_Å": {"Rh65–F69": 4.4, "Rh57–F69": 2.25, "Rh58–F69": 2.25, "Rh62–F69": 2.14}, "bonded_neighbours_Å": {"Rh57": "F69 2.25, 9 Rh at 2.60 to 2.72", "Rh58": "F69 2.25, 9 Rh at 2.60 to 2.74", "Rh62": "F69 2.14, 9 Rh at 2.62 to 2.71", "Rh65": "F66 1.86, F67 2.00, F68 2.01, Rh52 2.44, Rh53 2.45, Rh56 3.06, Rh49 3.15", "F69": "Rh62 2.14, Rh57 2.25, Rh58 2.25"}, "bader_charges_e": {"Rh57": 0.23, "Rh58": 0.21, "Rh62": 0.19, "Rh65": 1.01, "F69": -0.61}, "moments_muB": {"cell": 3.3, "Rh57": -0.35, "Rh58": -0.36, "Rh62": -0.23, "Rh65": -0.42, "F69": -0.03}, "work_function_eV": 7.05, "d_band_centres_from_the_fermi_level_eV": {"Rh57": -2.05, "Rh58": -2.07, "Rh62": -2.02, "Rh65": -1.75}, "cell's_moment_by_method_muB": {"r²SCAN+rVV10": 3.3, "rev-vdW-DF2": 0.0, "RPBE": 0.0}, "dipole_e_Å": -1.01}, {"state": "the path's start", "is": "a minimum", "energy_eV": 0.11, "lengths_Å": {"Rh65–F69": 3.43, "Rh57–F69": 3.82, "Rh58–F69": 2.15, "Rh62–F69": 4.38}, "other_bonds_since_the_reactants": "Rh54–F69 formed"}, {"state": "the saddle", "is": "a saddle", "energy_eV": 0.3, "lengths_Å": {"Rh65–F69": 2.62, "Rh57–F69": 3.63, "Rh58–F69": 2.63, "Rh62–F69": 4.76}, "angles_deg": {"Rh57–F69–Rh65": 85, "Rh58–F69–Rh65": 129, "Rh62–F69–Rh65": 117}, "imaginary_wavenumber_per_cm": 121, "bonded_neighbours_Å": {"Rh57": "F72 2.21, 9 Rh at 2.60 to 2.71", "Rh58": "F71 2.28, 9 Rh at 2.59 to 2.72", "Rh62": "9 Rh at 2.64 to 2.68", "Rh65": "F66 1.88, F68 2.00, F67 2.01, Rh52 2.45, Rh53 2.60, Rh49 3.13", "F69": "Rh53 2.08, Rh54 2.29"}, "bader_charges_e": {"Rh57": 0.17, "Rh58": 0.2, "Rh62": 0.01, "Rh65": 1.11, "F69": -0.62}, "moments_muB": {"cell": 3.02, "Rh57": -0.26, "Rh58": -0.31, "Rh62": -0.46, "Rh65": -0.61, "F69": -0.04}, "work_function_eV": 6.72, "dipole_e_Å": -0.83, "other_bonds_since_the_reactants": "Rh53–F69 and Rh54–F69 formed"}, {"state": "the path's end", "is": "a minimum", "energy_eV": -0.37, "lengths_Å": {"Rh65–F69": 1.97, "Rh57–F69": 3.27, "Rh58–F69": 2.98, "Rh62–F69": 4.67}, "bonded_neighbours_Å": {"Rh57": "F72 2.21, 9 Rh at 2.59 to 2.71", "Rh58": "F71 2.22, 9 Rh at 2.59 to 2.70", "Rh62": "9 Rh at 2.65 to 2.67", "Rh65": "F66 1.97, F69 1.97, F68 2.00, F67 2.01, Rh52 2.58, Rh53 2.60", "F69": "Rh65 1.97, Rh53 2.18"}, "bader_charges_e": {"Rh57": 0.18, "Rh58": 0.19, "Rh62": 0.0, "Rh65": 1.14, "F69": -0.61}, "moments_muB": {"cell": 3.57, "Rh57": -0.22, "Rh58": -0.23, "Rh62": -0.42, "Rh65": -0.19, "F69": -0.02}, "work_function_eV": 6.16, "dipole_e_Å": -0.53, "other_bonds_since_the_reactants": "Rh52–F66, Rh53–F69 and Rh58–F71 formed"}, {"state": "the surface after the step", "is": "a minimum", "bonded_neighbours_Å": {"Rh57": "F70 2.23, 9 Rh at 2.59 to 2.73", "Rh58": "9 Rh at 2.63 to 2.67", "Rh62": "9 Rh at 2.63 to 2.70"}, "bader_charges_e": {"Rh57": 0.14, "Rh58": -0.03, "Rh62": -0.02}, "moments_muB": {"cell": 2.82, "Rh57": -0.29, "Rh58": -0.4, "Rh62": -0.42}, "work_function_eV": 5.73, "cell's_moment_by_method_muB": {"r²SCAN+rVV10": 2.8, "rev-vdW-DF2": 0.0, "RPBE": 0.0}, "dipole_e_Å": -0.28}, {"state": "the leaving gas", "is": "a molecule of RhF₄", "lengths_Å": {"Rh65–F69": 1.83}, "bonded_neighbours_Å": {"Rh65": "F67 1.83, F68 1.83, F66 1.83, F69 1.83", "F69": "Rh65 1.83"}, "bader_charges_e": {"Rh65": 1.91, "F69": -0.48}, "moments_muB": {"molecule": 3.0, "Rh65": 1.96, "F66": 0.26, "F67": 0.26, "F68": 0.26}, "homo_lumo_gap_eV": {"r²SCAN+rVV10": 1.62}}]}, "structures": {"about": "Positions in Å of the reacting groups and the atoms that hold them, with the vacuum along +z. The minima and saddles are r²SCAN+rVV10's. The slab is periodic in its plane, so two bonded atoms may be printed a cell apart.", "the path's start": "Rh49 -0.02 6.19 12.55; Rh52 1.30 3.85 12.53; Rh53 2.67 6.17 12.51; Rh54 1.36 8.53 12.51; Rh56 4.03 3.85 12.51; Rh57 5.35 6.19 12.49; Rh58 4.01 8.49 12.50; Rh62 1.32 -0.77 12.48; Rh65 2.08 4.95 14.57; F66 1.99 4.87 16.42; F67 3.81 3.94 14.56; F68 0.35 5.98 14.56; F69 2.64 8.30 14.15", "the saddle": "Rh49 -0.05 6.18 12.54; Rh52 1.32 3.85 12.51; Rh53 2.66 6.20 12.54; Rh54 1.33 8.50 12.50; Rh56 4.02 3.87 12.53; Rh57 5.35 6.20 12.49; Rh58 4.05 8.50 12.47; Rh62 1.34 -0.77 12.47; Rh65 1.88 4.89 14.65; F66 1.29 3.70 15.98; F67 3.68 3.99 14.58; F68 0.12 5.84 14.59; F69 2.40 7.42 14.21", "the path's end": "Rh49 -0.02 6.20 12.55; Rh52 1.33 3.82 12.52; Rh53 2.72 6.22 12.53; Rh54 1.34 8.51 12.47; Rh56 4.02 3.86 12.54; Rh57 5.37 6.21 12.49; Rh58 4.03 8.51 12.48; Rh62 1.34 -0.78 12.46; Rh65 1.97 5.04 14.71; F66 0.98 3.33 14.65; F67 3.71 4.03 14.61; F68 0.24 6.04 14.63; F69 2.96 6.74 14.63"}, "notes_on_the_results": {"doubts": ["In r²SCAN+rVV10 this slab is slightly lower with weak magnetic moments, which are probably an artefact of the functional.", "The program warned of the electronic state or energy of the path's start (unconfirmed state)."]}, "run_times": ["search for an adatom's site with the learned potential PET-MAD and D3(BJ), 2 runs (72 atoms): 476 to 530 s each on 16 vCPUs (Intel Xeon).", "r²SCAN+rVV10 relaxation, with the learned potential PET-MAD choosing the steps, 13 runs (67 to 72 atoms): 147 to 3,712 s each on 16 vCPUs (AMD EPYC, Intel Xeon, Intel Xeon 6975P-C).", "r²SCAN+rVV10 single point, with a search for lower electronic states, 16 runs (67 to 72 atoms): 516 to 7,403 s each on 16 vCPUs (AMD EPYC, AMD EPYC 9755, Intel Xeon, Intel Xeon 6975P-C).", "r²SCAN+rVV10 relaxations of a molecule in the DFT code, from several shapes and spins (5 atoms): 1,408 s on 8 vCPUs (AMD EPYC).", "starts for a second search with the learned potential PET-MAD and D3(BJ), 2 runs (72 atoms): 409 to 424 s each on 8 vCPUs (AMD EPYC).", "searches for saddles and their ends with a learned potential, and not DFT, 7 runs (72 atoms): 50 to 152 s each on one shared H100.", "single points on a second search's paths with the learned potential PET-MAD and D3(BJ), 2 runs (72 atoms): 37 to 60 s each on 4 vCPUs (Intel Xeon).", "search for the step's paths with the learned potential PET-MAD and D3(BJ), 2 runs (72 atoms): 1,967 to 3,544 s each on 16 vCPUs (AMD EPYC).", "r²SCAN+rVV10 search for saddles and their ends in the DFT code, with the learned potential PET-MAD choosing the steps (72 atoms): 17,705 s on 16 vCPUs (Intel Xeon).", "relaxations with the learned potential PET-MAD and D3(BJ) (67 atoms): 168 s on 8 vCPUs (Intel Xeon).", "r²SCAN+rVV10 relaxation of a molecule in the DFT code, with the learned potential PET-MAD choosing the steps, 2 runs (5 atoms): 80 to 114 s each on 8 vCPUs (AMD EPYC, Intel Xeon).", "r²SCAN+rVV10 single point of a molecule in the DFT code, with a search for lower electronic states, 2 runs (5 atoms): 48 to 76 s each on 8 vCPUs (Intel Xeon).", "rev-vdW-DF2 single point of a molecule in the DFT code, with a search for lower electronic states (5 atoms): 46 s on 8 vCPUs (AMD EPYC 9755).", "RPBE single point of a molecule in the DFT code, with a search for lower electronic states (5 atoms): 25 s on 8 vCPUs (AMD EPYC 9755).", "rev-vdW-DF2 single point, with a search for lower electronic states, 2 runs (72 atoms): 350 to 590 s each on 16 vCPUs (Intel Xeon, Intel Xeon 6975P-C).", "RPBE single point, with a search for lower electronic states, 2 runs (72 atoms): 305 to 777 s each on 16 vCPUs (Intel Xeon).", "rev-vdW-DF2 single points on 3 structures in the DFT code, with a search for lower electronic states (72 atoms): 1,025 s on 16 vCPUs (AMD EPYC).", "RPBE single points on 3 structures in the DFT code, with a search for lower electronic states (72 atoms): 2,149 s on 16 vCPUs (Intel Xeon).", "r²SCAN+rVV10 force constants by finite differences in the DFT code, 4 runs (67 to 72 atoms): 4,290 to 22,656 s each on 16 vCPUs (AMD EPYC, Intel Xeon).", "r²SCAN+rVV10 force constants by finite differences in the DFT code (5 atoms): 511 s on 8 vCPUs (AMD EPYC 9755).", "relaxations with a learned potential, and not DFT (72 atoms): 1 s on one shared H100.", "r²SCAN+rVV10 rough relaxation of a proposed saddle across its mode in the DFT code, with the learned potential PET-MAD choosing the steps, 5 runs (72 atoms): 1,095 to 1,329 s each on 16 vCPUs (AMD EPYC 9755, Intel Xeon 6975P-C).", "r²SCAN+rVV10 rough relaxation of a proposed minimum in the DFT code, with the learned potential PET-MAD choosing the steps, 4 runs (72 atoms): 1,173 to 2,101 s each on 16 vCPUs (AMD EPYC 9755)."]}